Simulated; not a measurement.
{"formula": "CaLaRhCu", "space_group": "Amm2", "property": "Bader charges", "method": {"name": "r²SCAN, with Bader's analysis of the density", "program": "our DFT code", "known_error": "In our tests on over 100 crystals, our DFT code's and VASP's mean charges of an element differed by 0.01 e in the median, and by about 0.3 e at most, in perchlorates, where our DFT code's match a calculation with all the electrons."}, "notes": ["A Bader charge is not an oxidation state: in a salt it's usually smaller, and in an alloy it also counts how the atoms share the space.", "Our own script averages the atoms' charges, and gives any maximum of the density on a bond between two like atoms of a non-metal or metalloid to those atoms.", "Electrons between the atoms, as in an electride, count as an atom's unless the density has a maximum there."], "values": {"mean_charges_e": {"Ca": 1.31, "La": 1.26, "Rh": -1.55, "Cu": -1.01}, "mean_basin_volumes_Å3": {"Ca": 15.0, "La": 24.4, "Rh": 29.0, "Cu": 25.6}}, "structure": {"cell": {"a": 4.127, "b": 4.033, "c": 11.288}, "sites": [["Ca", "2a", 0, 0, 0], ["La", "2b", 0.5, 0, 0.277], ["Rh", "2a", 0, 0, 0.7156], ["Cu", "2b", 0.5, 0, 0.5718]], "relaxed_in": "r²SCAN", "starting_structure": "a calculated one from the Alexandria database"}, "ground_state": {"method": "r²SCAN", "program": "our DFT code", "energy_above_hull_meV_per_atom": 28, "magnetic_order": "none"}, "run_times": {"this_property": ["Our DFT code, r²SCAN single point with Bader charges (4 atoms, 2,304 k-points): 64 s on 4 vCPUs (AMD EPYC)."]}}